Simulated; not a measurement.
{"formula": "Eu9MgB20O41S2", "space_group": "P6_3/m", "property": "a calculation that gave no result", "of": "the elastic constants, and the bulk, shear and Young's moduli, in a hybrid", "method": {"name": "small strains in a hybrid, starting from the crystal as relaxed in r²SCANh", "program": "dft", "in_general": "The crystal is strained slightly along each independent direction, in the hybrid that relaxed it and its own magnetic order. Each cell's atoms are relaxed on a coarse k-mesh, and r²SCAN's change of stress on a fine one corrects for that, except in a magnetic or correlated insulator, or where a strain nearly closes r²SCAN's gap. The moduli are Hill's means at 0 K. The DFT code relaxes the crystal and each strained cell's atoms, and gives the stresses. Our own scripts combine them and fit the constants."}, "notes": ["Its times may leave out other runs that it had begun."], "structure": {"cell": {"a": 8.252, "c": 24.975}, "sites": [["Eu", "6h", 0.084, 0.3145, 0.25], ["Eu", "12i", 0.108, 0.7686, 0.6021], ["Mg", "2b", 0, 0, 0], ["B", "4f", "1/3", "2/3", 0.5284], ["B", "12i", 0.1365, 0.5016, 0.7], ["B", "12i", 0.1338, 0.7275, 0.0393], ["B", "12i", 0.1452, 0.6286, 0.1344], ["O", "4f", "1/3", "2/3", 0.5857], ["O", "6h", 0.4198, 0.3912, 0.25], ["O", "12i", 0.0267, 0.398, 0.655], ["O", "12i", 0.0799, 0.8535, 0.053], ["O", "12i", 0.116, 0.5946, 0.0757], ["O", "12i", 0.1795, 0.6967, 0.6965], ["O", "12i", 0.1857, 0.4817, 0.152], ["O", "12i", 0.2015, 0.7292, 0.511], ["S", "4e", 0, 0, 0.1796]], "relaxed_in": "r²SCANh", "starting_structure": "a measured one from the Crystallography Open Database"}, "notes_on_the_results": {"notes": ["The electrons did not reach self-consistency."]}, "run_times": {"this_calculation": ["r²SCAN relaxation in a fixed cell for the elastic constants, with its SCF unconverged, 2 runs (146 atoms, 50 k-points, spin-polarised): 21 to 48 min each on 16 vCPUs (AMD EPYC).", "r²SCAN relaxation in a fixed cell for the elastic constants, with its SCF unconverged, 6 runs (146 atoms, 50 k-points, spin-polarised): 39 min to 1.7 h each on 32 vCPUs (AMD EPYC), summing to 6.4 h.", "r²SCAN relaxation in a fixed cell for the elastic constants, 3 runs (146 atoms, 50 k-points, spin-polarised): from 43 min (9 steps) to 96 min (10 steps) on 16 vCPUs (AMD EPYC), summing to 3.6 h.", "Together these used 279 vCPU-hours."]}}